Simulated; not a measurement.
{"material": "AlN with Mg on 16.7% of the cation sites and Ge on 16.7% of the cation sites, stress-free", "series": ["AlN with 8 Mg on cation sites and 8 X on cation sites, in a cell of 48 formula units, stress-free: the element X changes", "AlN with 8 X on cation sites and 8 Ge on cation sites, in a cell of 48 formula units, stress-free: the element X changes", "AlN with n Mg on cation sites and n Ge on cation sites, in a cell of 48 formula units, stress-free: the number n changes"], "method": "Plane-wave PAW DFT in our DFT code, with static nuclei, in a neutral periodic cell of 48 formula units, Al32Mg8Ge8N48. Structures were searched with the learned potential PET-MAD, which also proposed the steps, and relaxed on r²SCAN+rVV10's forces at the k-point (¼, ¼, ¼). Values in r²SCAN, PBEsol and LDA are each relaxed again in that functional, on its own lattice, and HSE06's are single points on the r²SCAN+rVV10 structures. Energies, gaps and charges are taken on four k-points that include Γ, after a search for lower electronic states, which also tries spin in the main method, and in the others if the gap is narrow. A gap is between the last filled and the first empty level there, a defect's included. The smooth cutoff is centred at 570 eV, or 510 eV in HSE06. The cell's size and c/a are free, and it keeps its hexagonal shape. The cations are in one fixed quasi-random arrangement. Coordinations are Hoppe's effective ones, with their weighted bond lengths. The dopants' and vacancies' sites aren't searched again in the reversed state, so it can differ in energy. Uniform reversal is a climbing elastic band on which the columns of atoms along c are held in step. The atoms are otherwise free. A barrier is its top over the starting state. That top wasn't tested for a second unstable direction, so a lower way may lie beside it. The polarisation is half the charge that a reversal moves along c, by Berry phases. Those phases, and the images' and the reversed state's energies, are at (¼, ¼, ¼). The steepest slope is the field along c at which the band's own path would run downhill throughout. Nothing is relaxed in a field, so it only estimates the intrinsic coercive field. Real films switch by nuclei and moving walls, at lower fields. The free path holds no atoms, and its barrier depends on the cell's size. It was searched with PET-MAD, on which its way between the saddles rests. The other methods have only the saddle that is highest in the main one.", "known_errors": ["The checks against measurements give mean differences, for r²SCAN+rVV10 unless another method is named. Our marks were set beforehand. A value's is in brackets, and changes between compositions or stresses have to be within 50% of their size, with 80% going the right way.", "The polarisation, against the remanent one of AlScN, AlBN, AlYN, AlGdN, GaScN and ZnMgO films: 7% off on 15 values (mark 10%); the changes are 37% off; 6 of 6 go the right way. This met our marks.", "The steepest slope of a uniform reversal's energy against its polarisation, in stress-free cells, against alloy films' coercive fields: 4.0 times as large on 9 values (mark 50%). This missed our marks. In clamped AlScN it's 6 times. Films switch by nuclei and moving walls.", "That slope's relative changes, against those of coercive fields: the changes are 39% off; 12 of 14 go the right way. This met our marks.", "Barriers have no measured values. Other dopants weren't checked, nor the effects of vacancies.", "VASP's r²SCAN+rVV10 differs by 1% on 6 barriers (of 228 meV per formula unit on average).", "In undoped crystals, on 24 barriers (of 409 meV per formula unit on average), the differences from the RPA are 3% for r²SCAN+rVV10, 4% for r²SCAN, 8% for PBEsol, 4% for LDA and 2% for HSE06.", "The free path is searched twice, the second time harder, and the lower sound one is kept. ", "Our DFT code warns that the Berry phases' mesh is coarse, but 2×2×4 k-points changed 7 polarisations by 0.2% at most.", "Another quasi-random arrangement of the dopants changed 12 uniform barriers by 4% on average, and 19 meV per formula unit at most."], "starting_state": {"r²SCAN+rVV10": {"a_A": 3.147, "c_A": 5.047, "c_over_a": 1.604, "mean_u": 0.381, "least_and_most_buckling_of_a_column_A": [0.45, 0.68], "volume_per_cation_site_A3": 21.64, "by_element": {"Al": {"coordination": 3.9, "bond_A": 1.889, "bader_charge_e": 2.5}, "Mg": {"coordination": 3.9, "bond_A": 2.035, "bader_charge_e": 1.7}, "Ge": {"coordination": 3.9, "bond_A": 1.872, "bader_charge_e": 2.06}, "N": {"coordination": 3.8, "bond_A": 1.902, "bader_charge_e": -2.29}}}, "gap_eV": {"r²SCAN+rVV10": 2.66, "HSE06": 3.54}}, "uniform_reversal": {"by the layered hexagonal structure": {"motion": "Each buckled layer flattens, and buckles the other way.", "barrier_meV_per_formula_unit": {"r²SCAN+rVV10": 251.2, "r²SCAN": 261.7, "PBEsol": 218.5, "LDA": 216.8, "HSE06": 252.8}, "polarisation_uC_per_cm2": {"r²SCAN+rVV10": 132.8, "r²SCAN": 132.4, "PBEsol": 131.7, "LDA": 134.0}, "steepest_slope_as_a_field_there_and_back_MV_per_cm": {"r²SCAN+rVV10": [33.0, 32.2], "r²SCAN": [34.3, 33.5], "PBEsol": [28.8, 28.5], "LDA": [29.5, 28.8]}, "reversed_state's_energy_meV_per_formula_unit": {"r²SCAN+rVV10": -2.2, "r²SCAN": -1.9, "PBEsol": -2.1, "LDA": -2.4}, "r²SCAN+rVV10": {"anions'_mean_travel_against_the_cations_A": 1.199, "effective_charge_of_an_anion_over_that_travel_e": -2.99, "images": {"charge_switched_uC_per_cm2": [0.0, 7.6, 18.0, 32.9, 54.8, 84.9, 114.1, 164.3, 201.6, 228.3, 246.2, 257.8, 265.5], "energy_meV_per_formula_unit": [0.0, 18.2, 63.5, 127.0, 195.2, 241.7, 251.6, 246.8, 208.4, 137.0, 65.5, 16.1, -2.2], "largest_force_left_eV_per_A": 0.04}}, "top": {"r²SCAN+rVV10": {"a_A": 3.322, "c_A": 4.255, "c_over_a": 1.281, "mean_u": 0.4845, "least_and_most_buckling_of_a_column_A": [0.05, 0.08], "volume_per_cation_site_A3": 20.34, "by_element": {"Al": {"coordination": 4.4, "bond_A": 1.943, "bader_charge_e": 2.52}, "Mg": {"coordination": 4.7, "bond_A": 2.07, "bader_charge_e": 1.71}, "Ge": {"coordination": 4.3, "bond_A": 1.913, "bader_charge_e": 2.13}, "N": {"coordination": 4.4, "bond_A": 1.953, "bader_charge_e": -2.32}}}, "gap_eV": {"r²SCAN+rVV10": 2.23, "HSE06": 3.06}}}}, "lowest_free_path_found": {"search": "PET-MAD relaxed 10 paths, towards 1 reversed state. The one that was kept, by its r²SCAN+rVV10 top, began as the route by the layered hexagonal structure, taken by single columns. It has 22 high summits in PET-MAD, of which r²SCAN+rVV10 refined 1.", "barrier_meV_per_formula_unit": {"r²SCAN+rVV10": 82.1, "r²SCAN": 78.9, "PBEsol": 79.3, "LDA": 82.4, "HSE06": 79.5}, "r²SCAN+rVV10": {"barrier_eV_per_cell": 3.94, "barrier_over_the_lowest_uniform_one": 0.33, "columns_at_the_top": {"under a fifth of the way": 11, "on their way": 1, "over four fifths of the way": 12}}, "top": {"r²SCAN+rVV10": {"a_A": 3.153, "c_A": 5.11, "c_over_a": 1.62, "mean_u": 0.5094, "least_and_most_buckling_of_a_column_A": [-0.68, 0.71], "volume_per_cation_site_A3": 22.0, "by_element": {"Al": {"coordination": 3.9, "bond_A": 1.887, "bader_charge_e": 2.5}, "Mg": {"coordination": 3.9, "bond_A": 2.032, "bader_charge_e": 1.7}, "Ge": {"coordination": 3.7, "bond_A": 1.864, "bader_charge_e": 2.06}, "N": {"coordination": 3.8, "bond_A": 1.899, "bader_charge_e": -2.29}}}, "gap_eV": {"r²SCAN+rVV10": 2.49, "HSE06": 3.37}}}, "changes": {"from": "AlN, stress-free", "the barrier to uniform reversal by the layered hexagonal structure, in meV per formula unit": {"r²SCAN+rVV10": 25.0, "r²SCAN": 26.9, "PBEsol": 24.0, "LDA": 22.7, "HSE06": 29.2, "methods_agree_on_the_sign": "yes"}, "the barrier on the lowest free path found, in meV per formula unit": {"r²SCAN+rVV10": -12.9, "r²SCAN": -12.5, "PBEsol": -13.2, "LDA": -13.6, "HSE06": -12.5, "methods_agree_on_the_sign": "yes"}, "the polarisation that reverses by the layered hexagonal structure, in μC/cm²": {"r²SCAN+rVV10": -2.2, "r²SCAN": -2.3, "PBEsol": -2.1, "LDA": -2.0, "methods_agree_on_the_sign": "yes"}}, "r²SCAN+rVV10_structure_at_the_top_by_the_layered_hexagonal_structure": {"cell_A": [[9.967, 0.0, 0.0], [0.0, 11.509, 0.0], [0.0, 0.0, 8.51]], "fractional_positions": {"Al": "0.9991 0.0004 0.9774; 0.1664 0.2481 0.9767; 0.0029 0.1651 0.2252; 0.9958 0.9979 0.4711; 0.1677 0.2471 0.4724; 0.0006 0.1656 0.7230; 0.1605 0.4122 0.7226; 0.9946 0.6672 0.2251; 0.1699 0.9202 0.2231; 0.0014 0.5004 0.4758; 0.9908 0.6667 0.7232; 0.1656 0.9206 0.7250; 0.3340 0.1655 0.2284; 0.4996 0.4158 0.2221; 0.4987 0.2493 0.4859; 0.3313 0.4992 0.9605; 0.5019 0.7501 0.9617; 0.5020 0.9203 0.2176; 0.5093 0.7535 0.4862; 0.5035 0.9180 0.7321; 0.8364 0.2491 0.9675; 0.6636 0.1695 0.2266; 0.6685 0.9993 0.4714; 0.8341 0.2454 0.4804; 0.6691 0.1650 0.7219; 0.8355 0.4147 0.7172; 0.6667 0.4970 0.9596; 0.8314 0.9228 0.2141; 0.6659 0.5019 0.4886; 0.8295 0.7567 0.4752; 0.6729 0.6683 0.7323; 0.8336 0.9209 0.7351", "Mg": "0.1686 0.4138 0.2241; 0.3362 0.9988 0.9724; 0.3391 0.9980 0.4749; 0.3309 0.1619 0.7203; 0.5013 0.4169 0.7242; 0.3341 0.6717 0.7245; 0.6665 0.0049 0.9761; 0.8308 0.7539 0.9737", "Ge": "0.0024 0.4971 0.9733; 0.1657 0.7489 0.9651; 0.1606 0.7503 0.4837; 0.4990 0.2532 0.9620; 0.3366 0.6648 0.2208; 0.3307 0.4975 0.4895; 0.8312 0.4145 0.2316; 0.6680 0.6637 0.2175", "N": "0.0018 0.0005 0.2188; 0.1641 0.2419 0.2163; 0.9979 0.1655 0.4646; 0.1661 0.4202 0.4723; 0.0011 0.0018 0.7139; 0.1538 0.2537 0.7155; 0.9996 0.1660 0.9680; 0.1625 0.4180 0.9612; 0.9858 0.5027 0.2178; 0.1684 0.7437 0.2152; 0.0005 0.6656 0.4632; 0.1551 0.9058 0.4606; 0.9965 0.5019 0.7153; 0.1506 0.7528 0.7180; 0.0075 0.6587 0.9691; 0.1549 0.9060 0.9714; 0.3334 0.9985 0.2175; 0.5023 0.2542 0.2146; 0.3346 0.1783 0.4588; 0.4980 0.4233 0.4598; 0.3330 0.9842 0.7177; 0.5113 0.2463 0.7171; 0.3361 0.1798 0.9749; 0.4994 0.4195 0.9732; 0.3415 0.5066 0.2131; 0.5009 0.7430 0.2169; 0.3295 0.6669 0.4599; 0.5142 0.9085 0.4585; 0.3207 0.4970 0.7190; 0.5140 0.7498 0.7168; 0.3295 0.6678 0.9725; 0.5055 0.9051 0.9733; 0.6686 0.0065 0.2250; 0.8349 0.2549 0.2152; 0.6681 0.1714 0.4647; 0.8337 0.4165 0.4683; 0.6698 0.0021 0.7077; 0.8355 0.2508 0.7172; 0.6667 0.1826 0.9680; 0.8389 0.4181 0.9651; 0.6707 0.4964 0.2140; 0.8299 0.7491 0.2249; 0.6684 0.6627 0.4580; 0.8347 0.9173 0.4619; 0.6796 0.5054 0.7186; 0.8325 0.7515 0.7088; 0.6582 0.6574 0.9745; 0.8419 0.9230 0.9697"}}, "run_times": ["one route's r²SCAN+rVV10 relaxations and elastic bands in our DFT code, with starts and steps from PET-MAD (96 atoms): 675 s on 8 vCPUs (AMD EPYC 9755).", "a search for paths with PET-MAD, and its r²SCAN+rVV10 saddles in our DFT code, 2 runs (96 atoms): 1,904 to 6,799 s each on 16 vCPUs (AMD EPYC 9755, Intel Xeon 6975P-C).", "r²SCAN+rVV10 single points in our DFT code, with a search for lower electronic states and Bader charges (96 atoms): 421 s on 8 vCPUs (AMD EPYC 9755).", "the phases, bands and saddle relaxed again in r²SCAN, in our DFT code, with steps from PET-MAD (96 atoms): 558 s on 8 vCPUs (AMD EPYC 9755).", "r²SCAN single points in our DFT code, with a search for lower electronic states (96 atoms): 94 s on 8 vCPUs (AMD EPYC 9755).", "the phases, bands and saddle relaxed again in PBEsol, in our DFT code, with steps from PET-MAD (96 atoms): 325 s on 8 vCPUs (AMD EPYC 9755).", "PBEsol single points in our DFT code, with a search for lower electronic states (96 atoms): 94 s on 8 vCPUs (AMD EPYC 9755).", "the phases, bands and saddle relaxed again in LDA, in our DFT code, with steps from PET-MAD (96 atoms): 345 s on 8 vCPUs (AMD EPYC 9755).", "LDA single points in our DFT code, with a search for lower electronic states (96 atoms): 59 s on 8 vCPUs (AMD EPYC 9755).", "HSE06 single points in our DFT code, with a search for lower electronic states (96 atoms): 33 s on one H100.", "r²SCAN+rVV10 single points in our DFT code, with a search for lower electronic states and Berry phases (96 atoms): 184 s on 8 vCPUs (AMD EPYC 9755).", "r²SCAN single points in our DFT code, with a search for lower electronic states and Berry phases (96 atoms): 142 s on 8 vCPUs (AMD EPYC 9755).", "PBEsol single points in our DFT code, with a search for lower electronic states and Berry phases (96 atoms): 104 s on 8 vCPUs (AMD EPYC 9755).", "LDA single points in our DFT code, with a search for lower electronic states and Berry phases (96 atoms): 118 s on 8 vCPUs (AMD EPYC 9755)."]}